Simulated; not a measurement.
{"formula": "Tl2AgInBr6", "space_group": "P2_1/c", "property": "electric field gradients and quadrupole couplings", "method": {"name": "r²SCAN+rVV10", "program": "dft", "known_error": "In our tests on 74 crystals, 83 quadrupole couplings of various elements lay typically 10% from the measured ones, and within 25% four times in five, though small ones can be far off."}, "notes": ["The gradients are for atoms at rest. Vzz is the tensor's principal value of largest size. A coupling is the size of eQVzz/h, for the isotope's tabulated quadrupole moment Q (Stone, IAEA, INDC(NDS)-0833, 2021). A site's number counts its element's sites in the structure's order.", "Spin–orbit coupling is left out, which can move the gradients at and beside Tl and In. In our tests it moved some heavy elements' by next to nothing, and Bi's in Bi₂Se₃ by over half.", "We haven't compared a gradient at Tl with measurement, so the known error doesn't cover it.", "The remaining notes are on the crystal's structure and ground state.", "r²SCAN+rVV10 puts Cu's and Ag's filled d levels too high, so such a compound's gap is typically 1 to 2 eV too narrow, and can close."], "structure": {"cell": {"a": 7.238, "b": 7.769, "c": 12.853, "beta": 123.33}, "sites": [["Tl", "4e", 0.2159, 0.086, 0.7501], ["Ag", "2a", 0, 0, 0], ["In", "2d", 0.5, 0, 0.5], ["Br", "4e", 0.1519, 0.1847, 0.4603], ["Br", "4e", 0.282, 0.7002, 0.4636], ["Br", "4e", 0.3422, 0.0042, 0.2556]], "relaxed_in": "r²SCAN+rVV10", "starting_structure": "a calculated one from the Alexandria database"}, "values": {"sites": {"Tl": {"Vzz_1e21_V_per_m2": -3.57, "asymmetry": 0.52}, "Ag": {"Vzz_1e21_V_per_m2": -1.4, "asymmetry": 0.26}, "In": {"Vzz_1e21_V_per_m2": 1.25, "asymmetry": 0.55, "isotope": "115In", "quadrupole_coupling_size_MHz": 23.3, "highest_NQR_line_MHz": 3.79}, "Br1": {"Vzz_1e21_V_per_m2": 25.8, "asymmetry": 0.09, "Vzz_axis": "towards a neighbouring In", "isotope": "79Br", "quadrupole_coupling_size_MHz": 192, "highest_NQR_line_MHz": 96.3}, "Br2": {"Vzz_1e21_V_per_m2": 27.1, "asymmetry": 0.01, "Vzz_axis": "towards a neighbouring In", "isotope": "79Br", "quadrupole_coupling_size_MHz": 202, "highest_NQR_line_MHz": 101}, "Br3": {"Vzz_1e21_V_per_m2": 26.6, "asymmetry": 0.27, "Vzz_axis": "towards a neighbouring In", "isotope": "79Br", "quadrupole_coupling_size_MHz": 199, "highest_NQR_line_MHz": 101}}}, "ground_state": {"method": "r²SCAN+rVV10", "program": "dft", "energy_above_hull_meV_per_atom": 3, "magnetic_order": "none"}, "notes_on_the_results": {"notes": ["By Löwdin's projections, Br1's p orbital along the axis of Vzz holds 1.66 electrons, and the two across it 1.86 each on average; Br2's p orbital along the axis of Vzz holds 1.65 electrons, and the two across it 1.87 each on average; Br3's p orbital along the axis of Vzz holds 1.65 electrons, and the two across it 1.86 each on average. These counts move charge from anions to cations, so they compare only between sites with like neighbours, and to about 0.03 electron. In our tests such counts followed large changes of a gradient, but not always those of about 10%."]}, "run_times": {"this_property": ["r²SCAN+rVV10 single point with electric field gradients (20 atoms, 72 k-points): 16 s on 16 vCPUs (Intel Xeon).", "r²SCAN+rVV10 single point (20 atoms, 72 k-points): 19 s on 16 vCPUs (Intel Xeon).", "Together these used 9.3 vCPU-minutes."]}}